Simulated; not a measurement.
{"step": "MoO2(NH)* → MoO(NH)* + O*", "face": "β-Mo₂N(001)", "about": "Part of a network of reactions for the thermal atomic layer deposition of Mo2N on itself. The slab was cut from the crystal at rev-vdW-DF2's lattice (a = 4.244, c = 7.987 Å), and is 10.3 Å thick, with its lowest 67% of atoms held and Mo and N outermost. In rev-vdW-DF2 it had the lowest surface energy of 12 endings with the film's own formula, of 8 low-index faces that aren't polar, each in its smallest cell. In rev-vdW-DF2's tests of this slab with Cl, CO and an adatom, a finer k-mesh than the energies' moved an energy of adsorption by up to 0.03 eV (1.3%), a wider cell (where the site was the same) by 0.01 eV (0.4%), and more held layers by 0.01 eV (0.6%), where the percentages are of those energies' mean size. In rev-vdW-DF2 3.5% of the bulk crystal's phonon modes are imaginary, down to 125i cm⁻¹, so it may distort, though this slab didn't. By that functional's static energies this ending would take up more N wherever the film is stable, so a lone fragment here binds to a face that would probably be partly covered. Vibrations are taken on a rigid slab, so by the reduced mass the stretch of a bond to one of its N, other than H's, can be a quarter or more too low. The film is taken to be this form of the crystal, though it may grow in another, or be amorphous.", "method": "Plane-wave PAW DFT in our DFT code. rev-vdW-DF2 made the structures and vibrations, from starts that learned potentials proposed, and r²SCAN+rVV10, optB88-vdW and RPBE are single points on those structures. optB88-vdW is close kin to rev-vdW-DF2, so their agreement shows little, and RPBE has no dispersion, so it binds large fragments too weakly. A star marks what is adsorbed. Each fragment is alone in its cell on a clean face, where a film that grows is crowded and rough. Energies are electronic, with no zero-point energy unless they say so. The slab is Mo72N36, with its lowest 72 atoms held, in a cell of 1.08 nm² by 25 Å, with a dipole correction. Its k-mesh is 2×2 shifted for structures and 3×3 shifted for energies, which are extrapolated from a Gaussian smearing of 0.2 eV. Each energy had a search for lower electronic states. rev-vdW-DF2's also tested for a magnet, and the other methods have spin only where it found one. Wavenumbers are with the slab held still, so by the reduced mass the stretch of a bond to one of its atoms is too low, by up to about half where that atom is much the lighter. Reactants and products are each at their lowest found, and apart, from runs that aren't among those timed here. Atoms count as bonded within 1.22 times the sum of their covalent radii plus 0.1 Å, and hollows of different stacking aren't told apart.", "search": "The learned potential PET-MAD began 18 scans and 40 guesses with the bonds half made, and refined the lowest, which it also tried at 24 other places. Another learned potential climbed from 32 copies of the lowest tops. DFT tried 4 of the lowest paths, and a lower one may exist. Moves between sites and conformers are taken to be faster than the step. One calculator jumped between all these structures, which is the likely cause of any warning on its trajectory's energy.", "known_errors": ["Against 15 barriers of small molecules on Ru, Rh, Ir and NiAl, derived from measurements (three are those of functionals that match molecular beams, one of them RPBE), the mean absolute error was 0.41 eV (46% of the mean size) in rev-vdW-DF2, 0.50 (55%) in r²SCAN+rVV10, 0.35 (39%) in optB88-vdW and 0.16 (18%) in RPBE. On average rev-vdW-DF2 put the 7 from the gas 0.56 eV (77%) too low, the 5 splittings on the surface 0.29 eV (31%) too low and the 3 recombinations 0.28 eV (22%) too high. In rev-vdW-DF2, 29 differences between them of over 0.2 eV (0.87 on average) were 58% off, and 86% had the right sign. So rev-vdW-DF2 missed our pass mark (0.2 eV and 25%, with differences under 50% off and 85% right in sign). RPBE met it. Trends between faces are barely tested. No measured case had a halogen, a precursor or a large ligand, or was on Mo or a silicide.", "In all 26 whole reactions that were checked against tabulated enthalpies (of metal halides, carbonyls and RuO₄), all four methods put the way from the gaseous precursor to the film too far uphill, by a mean 1.6 to 1.9 eV a molecule (47% to 57% of the mean size). Their spread doesn't show this error, and how it's shared among the steps is unknown.", "A random 162 steps were searched again on PET-MAD alone, about three times as hard and from another seed. In rev-vdW-DF2 its top was over 0.1 eV lower (about 14% of a typical barrier) in 24, and that much higher in 11. Only 10 of the lower ones were converged saddles that lead to the products, and those were at most 0.5 eV lower.", "As a test of the program alone, VASP made r²SCAN+rVV10 single points on the same structures for 1099 steps of smaller fragments without spin. Its barriers differed from our DFT code's by a mean 0.004 eV (0.6% of their mean size), and by at most 0.03."], "outcome": "The top is a saddle that was converged on DFT's forces, with a negative curvature along its mode. DFT relaxations from its two sides gave the structures before and after it. Those could stop at 0.05 eV/Å, so either may be a shelf and no true minimum.", "top_above_the_reactants_eV": {"rev-vdW-DF2": 0.93, "r²SCAN+rVV10": 0.93, "optB88-vdW": 0.91, "RPBE": 0.94, "range": "0.03 eV, 3% of their mean size (0.02 eV without RPBE)"}, "reaction_energy_eV": {"rev-vdW-DF2": 0.17, "r²SCAN+rVV10": 0.23, "optB88-vdW": 0.19, "RPBE": 0.31, "range": "0.14 eV, 62% of their mean size (0.06 eV without RPBE)", "signs": "agree"}, "rates": {"about": "By transition-state theory, at kT/h over the highest in free energy of the top and the two sides, with no tunnelling, diffusion or count of equivalent paths. Where two fragments meet, a constant is per site, and is to be multiplied by both coverages. The adsorbate's atoms vibrate harmonically on a rigid slab, with imaginary modes and those under 50 cm⁻¹ raised to that, which understates the entropy of what is loosely bound.", "°C": [200, 300, 400], "forward": {"rev-vdW-DF2_zero_point_change_to_the_top_eV": -0.02, "rev-vdW-DF2_prefactor_over_the_top_at_300_°C_per_s": "7.1e+12", "log10_rate_constant_per_s": {"rev-vdW-DF2": [3.1, 4.8, 6.0], "r²SCAN+rVV10": [3.1, 4.8, 6.1], "optB88-vdW": [3.3, 5.0, 6.2], "RPBE": [3.0, 4.8, 6.0], "range": [0.3, 0.2, 0.2], "range_without_RPBE": [0.2, 0.2, 0.2]}}, "backward": {"rev-vdW-DF2_zero_point_change_to_the_top_eV": 0.0, "rev-vdW-DF2_prefactor_over_the_top_at_300_°C_per_s": "6.0e+12", "log10_rate_constant_per_s": {"rev-vdW-DF2": [4.6, 6.1, 7.1], "r²SCAN+rVV10": [5.3, 6.6, 7.6], "optB88-vdW": [5.0, 6.4, 7.3], "RPBE": [6.1, 7.3, 8.1], "range": [1.5, 1.2, 1.0], "range_without_RPBE": [0.7, 0.5, 0.5]}}}, "in_rev-vdW-DF2": {"apart": {"MoO2(NH)*": "Mo to 4 Mo; N to 1 Mo; O to 1 Mo (×2)", "MoO(NH)*": "Mo to 4 Mo; N to 1 Mo; O to 1 Mo", "O*": "O to 3 Mo"}, "along_the_path": {"before": {"eV_against_the_top_on_the_structures_mesh": -0.85, "parting_Mo1–O4_Å": 1.85, "bonded": "Mo to 4 Mo; N to 1 Mo; O to 1 Mo (×2)"}, "top": {"eV_against_the_top_on_the_structures_mesh": 0.0, "parting_Mo1–O4_Å": 3.27, "bonded": "Mo to 4 Mo; N to 1 Mo; O to 1 Mo (×2)"}, "after": {"eV_against_the_top_on_the_structures_mesh": -0.59, "parting_Mo1–O4_Å": 4.75, "bonded": "Mo to 4 Mo; N to 1 Mo; O to 2 Mo; O to 1 Mo"}}, "at_the_top": {"bonds_to_the_slab_Å": {"Mo1–Mo(s)": [2.52, 2.74, 2.74, 2.81], "N2–Mo(s)": [2.07], "O4–Mo(s)": [1.75], "O5–Mo(s)": [2.01]}, "own_bonds_Å": {"Mo1–N2": 1.91, "N2–H3": 1.02, "Mo1–O5": 1.86}, "bader_charge_e": -1.67, "bader_charges_e": {"Mo1": 1.01, "N2": -1.19, "H3": 0.37, "O4": -0.86, "O5": -1.0}, "work_function_eV": {"clean": 4.15, "with_it": 4.44}, "d_band_centre_of_the_bonded_atoms_when_clean_eV": -0.3, "largest_move_of_a_slab_atom_Å": 0.32, "wavenumbers_cm-1": "28 122 138 172 188 213 244 384 398 549 667 720 740 764 3415", "structure_Å": "Mo1 0.00 0.00 1.48; N2 1.47 1.17 1.82; H3 2.19 1.44 2.49; O4 2.50 -2.11 1.50; O5 -1.21 -1.39 1.75; Mo(s) -1.40 -1.60 -0.25; Mo(s) 1.64 1.37 -0.23; Mo(s) -1.28 1.34 -0.23; Mo(s) 1.68 -1.70 0.02"}}, "doubts": ["Some of these results are doubtful; see the notes after them."], "notes_on_the_results": {"doubts": ["On a rigid slab the saddle has no imaginary mode, so its lowest one is left out of the rates."]}, "run_times": ["a search for a fragment's poses with the learned potential PET-MAD (113 atoms): 797 s on 16 vCPUs (AMD EPYC).", "a search for a step's saddles with the learned potential PET-MAD (113 atoms): 1,880 s on 16 vCPUs (AMD EPYC).", "rev-vdW-DF2 search for a saddle and its ends in our DFT code, with the learned potential PET-MAD choosing the steps, 2 runs (113 atoms): 1,950 to 2,147 s each on 16 vCPUs (Intel Xeon).", "rev-vdW-DF2 relaxation of a slab in our DFT code (108 atoms): 56 s on 16 vCPUs (AMD EPYC).", "rev-vdW-DF2 single point on a slab in our DFT code, with a search for lower electronic states, 3 runs (108 to 113 atoms): 35 to 745 s each on 16 vCPUs (AMD EPYC, Intel Xeon).", "r²SCAN+rVV10 single point on a slab in our DFT code, with a search for lower electronic states, 2 runs (108 to 113 atoms): 332 to 354 s each on 16 vCPUs (Intel Xeon).", "optB88-vdW single point on a slab in our DFT code, with a search for lower electronic states, 2 runs (108 to 113 atoms): 247 to 260 s each on 16 vCPUs (Intel Xeon).", "RPBE single point on a slab in our DFT code, with a search for lower electronic states, 2 runs (108 to 113 atoms): 64 to 180 s each on 16 vCPUs (AMD EPYC, Intel Xeon).", "searches for saddles and their ends with a learned potential, and not DFT (113 atoms): 23 s on one shared H100.", "rev-vdW-DF2 force constants of an adsorbate by finite differences in our DFT code (113 atoms): 1,125 s on 16 vCPUs (Intel Xeon)."]}